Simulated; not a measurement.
{"formula": "LiSrAl3N4", "space_group": "P-1", "property": "an insulator's quasiparticle gap, as photoemission measures it", "method": {"name": "G₀W₀, starting from the crystal as relaxed in r²SCAN", "program": "dft", "settings": {"start": "PBE"}, "as_run": ["G₀W₀ from PBE, by the DFT code, on the structure that r²SCAN relaxed in the DFT code, with the screening's full dependence on frequency and without spin–orbit coupling or phonons."], "by_quantity": ["band gap, least direct gap: G₀W₀ from PBE"], "in_general": "One step of many-body perturbation theory corrects a starting functional's band edges for screened exchange and correlation. Excitons, phonons and spin–orbit coupling, which usually lower absorption edges, are left out. Started from r²SCAN it averaged 0.1 eV above 24 simple solids' measured gaps, and started from HSE06 0.3, scattering by 0.2. From r²SCAN, shallow filled d levels left gaps too narrow, by 1.4 eV in CuCl and 0.5 in ZnO, probably partly because our basis is incomplete. The DFT code calculates the quasiparticle levels. Our own scripts extrapolate them in plane waves and k-points, interpolate the corrections onto the crystal's denser bands, and for heavy atoms may estimate spin–orbit coupling from its effect in r²SCAN.", "caveats": ["One step of GW depends on its start. From PBE it usually leaves gaps too narrow, most with shallow filled d levels, or where it more than doubles PBE's gap."]}, "notes": ["G₀W₀ from PBE, by the DFT code, on the structure that r²SCAN relaxed in the DFT code, with the screening's full dependence on frequency and without spin–orbit coupling or phonons."], "caution": "Some of these results are doubtful; see the notes after them.", "values": {"band_gap_by_G₀W₀_from_PBE_in_eV": 4.53, "least_direct_gap_by_G₀W₀_from_PBE_in_eV": 4.88, "excess_of_the_least_direct_gap_over_the_band_gap_by_G₀W₀_from_PBE_in_eV": 0.35}, "structure": {"cell": {"a": 5.838, "b": 7.473, "c": 9.917, "alpha": 83.63, "beta": 76.83, "gamma": 79.59}, "sites": [["Li", "2i", 0.0313, 0.1738, 0.3881], ["Li", "2i", 0.2897, 0.3203, 0.8552], ["Sr", "2i", 0.4762, 0.1159, 0.1283], ["Sr", "2i", 0.4957, 0.366, 0.3727], ["Al", "2i", 0.031, 0.939, 0.1244], ["Al", "2i", 0.0524, 0.4543, 0.6232], ["Al", "2i", 0.0635, 0.7035, 0.8669], ["Al", "2i", 0.3216, 0.057, 0.6003], ["Al", "2i", 0.325, 0.5597, 0.1019], ["Al", "2i", 0.3318, 0.7915, 0.3525], ["N", "2i", 0.1144, 0.4171, 0.2202], ["N", "2i", 0.1263, 0.145, 0.9957], ["N", "2i", 0.1507, 0.6324, 0.4716], ["N", "2i", 0.1589, 0.9093, 0.7387], ["N", "2i", 0.3018, 0.7908, 0.1674], ["N", "2i", 0.331, 0.2952, 0.6438], ["N", "2i", 0.3373, 0.0228, 0.4117], ["N", "2i", 0.3488, 0.5686, 0.9075]], "relaxed_in": "r²SCAN", "starting_structure": "a calculated one from the Materials Project"}, "notes_on_the_results": {"notes": ["Band gap by G₀W₀: 4.53 eV, indirect, from a point near k = (0.13, 0.33, 0.5) to the zone-boundary point k = (0.5, 0.5, 0.5). The least direct gap is 4.88 eV, at a point near k = (0.24, 0.41, 0.56). Here k is in the reciprocal axes of the conventional cell.", "In PBE, G₀W₀'s two edge states lie 2.94 eV apart. With bare exact exchange in place of PBE's exchange and correlation they would lie 11.0 eV apart, so screening takes back 6.5 eV. The quasiparticles' weights Z are 0.77 at the top and 0.82 at the bottom.", "Convergence: 16 k-points, with the screening and the empty bands cut off at 100 eV, give an unconverged 4.02 eV. Extrapolating the mesh, from 8 and 16 points, changes that by +0.01 eV. Extrapolating the basis, by runs with harder PAW files and cutoffs of up to 260 eV on a coarser mesh, and by a remainder that is fitted to higher cutoffs in small cells, changes it by +0.50 eV. An edge lies between the mesh's points, where the correction is interpolated. The numerical error is about ±0.09 eV, mostly from the basis.", "Spin–orbit coupling changes r²SCAN's gap by under 0.02 eV."], "on_the_method": {"caveats": ["An edge lies between the mesh's points, where the correction is interpolated. The numerical error is about ±0.09 eV, mostly from the basis."], "uncertainty_of_the_calculation": {"band gap": "0.09 eV"}}}, "run_times": {"this_calculation": ["G₀W₀@PBE quasiparticle energies with their ground state, 2 runs (36 atoms): 8.1 min (8 k-points, 1,022 bands, 100 eV screening cutoff) and 10 min (2 k-points, 2,121 bands, 165 eV screening cutoff) on 16 vCPUs (Intel Xeon).", "G₀W₀@PBE quasiparticle energies with their ground state, 2 runs (36 atoms): 10 min (2 k-points, 4,066 bands, 260 eV screening cutoff) and 14 min (16 k-points, 1,022 bands, 100 eV screening cutoff) on 60 vCPUs (AMD EPYC).", "G₀W₀@PBE quasiparticle energies with their ground state, 2 runs (36 atoms, 2 k-points): 2.9 min (1,022 bands, 100 eV screening cutoff) and 4.3 min (1,142 bands, 105 eV screening cutoff) on 4 vCPUs.", "r²SCAN single point with band energies, 2 runs (36 atoms, 30 k-points): 10 s (bands at 3 k-points) and 30 s (bands at 8 k-points) on 16 vCPUs.", "r²SCAN+SOC single point with band energies (36 atoms, 30 k-points, with a search for the band edges over many further k-points): 70 s on 16 vCPUs (Intel Xeon).", "Together these used 31 vCPU-hours."]}}